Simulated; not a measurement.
{"formula": "Ag2V2O7", "space_group": "C2/m", "property": "Bader charges", "method": {"name": "r²SCAN, with Bader's analysis of the density", "program": "our DFT code", "known_error": "In our tests on over 100 crystals, our DFT code's and VASP's mean charges of an element differed by 0.01 e in the median, and by about 0.3 e at most, in perchlorates, where our DFT code's match a calculation with all the electrons."}, "notes": ["Sites are numbered by element in the order of the structure's list, and are given only where an element's atoms differ by 0.05 e or more.", "A Bader charge is not an oxidation state: in a salt it's usually smaller, and in an alloy it also counts how the atoms share the space.", "Our own script averages the atoms' charges, and gives any maximum of the density on a bond between two like atoms of a non-metal or metalloid to those atoms.", "The remaining notes are on the crystal's structure and ground state.", "r²SCAN can choose the wrong magnetic order, or give one to a crystal that really has none."], "caution": "The crystal's structure or ground state is in some doubt; see the notes after the results.", "values": {"mean_charges_e": {"Ag": 1.13, "V": 2.27, "O": -0.97}, "charges_of_unlike_sites_e": {"O1": -1.07, "O2": -0.96, "O3": -0.95}, "mean_basin_volumes_Å3": {"Ag": 17.4, "V": 7.6, "O": 15.9}}, "structure": {"cell": {"a": 7.785, "b": 8.852, "c": 4.986, "beta": 109.81}, "sites": [["Ag", "4g", 0, 0.3094, 0], ["V", "4i", 0.2008, 0, 0.4148], ["O", "2c", 0, 0, 0.5], ["O", "4i", 0.3827, 0, 0.7373], ["O", "8j", 0.2046, 0.1556, 0.2255]], "relaxed_in": "r²SCAN", "starting_structure": "a calculated one from the Alexandria database"}, "ground_state": {"method": "r²SCAN", "program": "our DFT code", "energy_above_hull_meV_per_atom": 59, "magnetic_order": "antiferromagnetic"}, "notes_on_the_results": {"notes": ["The remaining notes are on the crystal's structure and ground state.", "Another structure of this formula, one built by analogy with a form of Cu₂V₂O₇, in space group C2/c, lies 6 meV per atom below the crystal.", "Without a U, the gap in r²SCAN of a compound with moments on an open d shell can be several times too narrow."]}, "run_times": {"this_property": ["Our DFT code, r²SCAN single point with Bader charges (11 atoms, 288 k-points, spin-polarised): 57 s on 16 vCPUs (AMD EPYC)."]}}